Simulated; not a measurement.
{"material": "amorphous Si₇₉Li₂₁ oxide", "nominal_atomic_percent": {"Li": 7.82, "O": 62.76, "Si": 29.42}, "how_its_cells_were_made": "The learned potential PET-MAD-S 1.6 cooled 6 melts of about 102 atoms (starting temperature 4300 to 4400 K) at 120 K/ps, with its pressure corrected to DFT's, to 45% of their starting temperature, and then to 300 K in a few ps. VASP, in r²SCAN+rVV10 without spin, then relaxed each glass's atoms and volume at 0 K. Springs kept the hot anions from pairing. So fast a quench leaves more disorder than a real glass has, and the composition may really crystallise or unmix.", "cell": "Number 3 of 6. One cell's values scatter about the glass's.", "atoms_in_the_cell": {"Li": 8, "O": 64, "Si": 30}, "structure": {"method": "A learned potential's quench, last relaxed in r²SCAN+rVV10 by our DFT code.", "cubic_cell_side_angstrom": 11.339, "positions_angstrom": {"Li": [[7.2, 7.15, 1.96], [6.91, 7.82, 4.84], [0.42, 4.91, 1.7], [11.31, 1.08, 10.42], [11.2, 2.09, 2.51], [9.53, 7.21, 3.54], [10.05, 3.15, 0.09], [9.04, 8.49, 0.07]], "O": [[10.16, 4.83, 0.83], [0.29, 3.83, 3.15], [1.07, 8.42, 5.45], [6.0, 0.53, 5.92], [6.18, 3.4, 1.95], [3.11, 8.8, 7.14], [9.11, 7.28, 1.6], [1.51, 4.55, 5.43], [0.47, 4.41, 7.84], [9.2, 10.61, 2.03], [1.08, 10.2, 10.21], [4.36, 11.01, 7.78], [3.22, 11.29, 0.14], [2.25, 8.95, 0.73], [1.96, 2.52, 8.83], [6.32, 1.24, 3.49], [7.55, 5.46, 0.9], [3.51, 9.4, 9.7], [3.99, 2.09, 6.95], [4.88, 9.78, 1.58], [10.41, 9.43, 4.03], [3.11, 4.44, 7.52], [3.39, 0.23, 5.37], [7.62, 9.27, 9.94], [4.02, 9.46, 4.02], [0.59, 8.93, 7.92], [5.01, 5.34, 0.51], [8.96, 2.29, 7.87], [1.6, 6.4, 0.97], [8.21, 10.99, 8.17], [1.0, 8.05, 2.88], [5.55, 8.72, 8.22], [10.26, 0.2, 9.15], [10.24, 0.78, 3.89], [10.16, 0.54, 6.46], [5.35, 5.35, 9.26], [1.54, 10.47, 3.86], [8.46, 6.98, 5.14], [5.45, 1.01, 1.05], [1.72, 6.61, 7.18], [3.27, 6.66, 10.31], [7.46, 7.04, 8.56], [4.43, 2.93, 9.35], [3.5, 0.38, 2.72], [8.02, 1.61, 1.52], [9.73, 6.51, 7.54], [6.58, 3.52, 10.7], [9.23, 6.65, 10.43], [5.77, 7.55, 10.57], [6.12, 7.98, 3.17], [10.03, 9.17, 9.83], [10.51, 1.34, 0.89], [3.62, 7.52, 2.36], [1.38, 4.83, 10.22], [6.62, 3.39, 7.99], [8.24, 1.86, 5.2], [8.58, 11.22, 10.98], [0.77, 7.51, 10.08], [10.73, 2.91, 5.42], [10.97, 2.84, 9.94], [8.45, 4.54, 6.41], [10.5, 5.5, 5.04], [8.63, 4.65, 9.0], [8.03, 10.74, 4.43]], "Si": [[1.63, 8.19, 6.93], [9.42, 0.74, 7.89], [2.14, 7.72, 1.77], [0.26, 8.96, 9.5], [3.35, 2.96, 8.15], [9.25, 5.94, 6.03], [9.13, 5.98, 0.63], [6.34, 4.41, 0.7], [0.1, 4.2, 4.67], [0.68, 9.11, 4.07], [6.62, 8.2, 9.31], [4.12, 9.48, 8.21], [4.48, 0.63, 6.5], [1.72, 6.33, 10.65], [8.87, 10.41, 9.59], [4.81, 6.24, 10.5], [2.55, 9.97, 10.86], [0.78, 3.62, 9.24], [9.14, 0.55, 0.98], [9.46, 10.69, 3.61], [7.13, 0.75, 4.79], [4.29, 11.28, 1.37], [9.86, 1.6, 5.28], [4.74, 8.65, 2.78], [6.49, 1.81, 1.99], [8.2, 3.69, 7.76], [3.12, 10.81, 4.01], [8.83, 6.25, 8.89], [5.79, 3.79, 9.31], [1.7, 5.02, 6.96]]}}, "density": {"method": "The volume that VASP's r²SCAN+rVV10 gave after the learned potential's quench.", "known_error": "It was 4% from the measured density (root mean square) in 45 oxide glasses and dense films.", "g_per_cm3": 2.19}, "thermal_conductivity": {"method": "Calculated by the harmonic theory of Allen and Feldman, in r²SCAN+rVV10 without spin, by our plane-wave PAW DFT code. That relaxed the cell's atoms again at its volume, to 0.003 eV/Å, and found its force constants by perturbation theory, at 500 eV and Γ. They were interpolated to 4×4×4 wavevectors, with the long-ranged forces of the Born charges. A mode's diffusivity sums its couplings to the others by the heat flux, and we gave that sum's delta function a Gaussian's standard deviation of 1.5 meV, which is four spacings of the lower half of the modes. The modes have Bose–Einstein statistics, and the structure is frozen at every temperature. Anharmonicity, the long free paths of sound waves, any electrons' heat and a film's interfaces are left out.", "known_error": "It usually reads low, and it failed its check on films. For about 55 bulk oxide glasses at room temperature, it gave a median 0.8 of the measured value, and 0.65 to 1.1 for eight in ten. About a quarter of those were measured as diffusivities, which we multiplied by our own heat capacities. For 19 oxide and nitride films the median was 0.8 too, but that range was 0.5 to 1.6, and it predicted the changes between one laboratory's films no better than assuming none. In–Zn and In–Ga–Zn oxides read 0.45 to 0.75, and no oxide of Hf or Zr could be checked. Other temperatures are nearly unchecked, and the cold values can be much lower still, as Si₃N₄'s was at 100 K.", "at_300_k_w_per_m_k": 0.9, "along_x_y_and_z_at_300_k_w_per_m_k": [0.842, 0.838, 1.02], "by_temperature_w_per_m_k": {"100 K": 0.437, "150 K": 0.614, "200 K": 0.74, "250 K": 0.832, "300 K": 0.9, "400 K": 0.994, "500 K": 1.05, "600 K": 1.09}}, "dielectric_response": {"method": "Perturbation theory in r²SCAN+rVV10 by our DFT code, on a shifted 2×2×2 mesh, with the ions' part from the harmonic modes at Γ. One soft mode can dominate that part in a cell.", "known_error": "These weren't themselves checked against measurements. In 356 oxide cells both constants were a median 2% above those of a method in VASP, whose static constant erred by about 25% against measured oxides. That one was 1.6 to 1.8 times too high for five of nine films with much La or Zr, and only 0.4 to 0.6 of the four highest measured constants, those of Nb₂O₅, SrTa₂O₆, LaLuO₃ and a bismuth borate.", "electronic_dielectric_constant": 2.16, "static_dielectric_constant": 4.42, "mean_born_charges_e": {"Li": 1.04, "O": -1.59, "Si": 3.12}}, "run_times": ["r²SCAN+rVV10 relaxation, perturbation theory with a field and Allen–Feldman sums in our DFT code (102 atoms): 437 s on 16 vCPUs (AMD EPYC)."]}